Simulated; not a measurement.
{"material": "amorphous SiO₂/largely crystalline HfO₂ with an oxide layer of 75% Sc and 25% Mg", "family": "dipole layers between amorphous silica and largely crystalline hafnia", "design": {"dopant": "Mg", "codopant": "Sc", "share": 75}, "added_cations_1e14_per_cm2": {"Mg": 1.81, "Sc": 5.44}, "method": "Learned potentials made this structure. NEP89 quenched the two films, and PET-MAD relaxed them, and then, with every mass set to 25 u, melted the middle of the stack at 5000 K, held it at 3200 K for 4.5 ps, cooled it to 1400 K in 9 ps and then to 100 K, and relaxed it. r²SCAN at 500 eV (PAW, Γ point, dipole correction) then relaxed it for up to 12 steps, towards 0.12 eV/Å. Atoms tagged 0 stayed where the potentials put them, and those tagged 2 moved as one body. The undoped stacks' and crystalline oxides' values were calculated beforehand in the DFT code, with the same PAW files. A threshold shift is the vacuum step of a blank, which is the same stack with a layer of HfO₂, less this stack's.", "check_against_measurements": "This method missed its check: for six elements, differences between mean shifts were 0.32 V off, where 0.25 was allowed and predicting no change gives 0.44. That supports a large change's direction, and not its size. The other quantities are unchecked. Measured with Sc alone, in other stacks: −0.05 V for a whole film of its oxide, with fixed charge taken out (Adachi et al., ECS Transactions 11(4), 157, 2007).", "limits": "There is no silicon channel, gate metal or fixed charge, and the layer was put at the interface by hand. The potentials have no explicit long-range electrostatics. PET-MAD's energies favour large dipoles more than r²SCAN's do, so it probably exaggerates differences between layers. The slab's free faces can set its gap. The melt's height is fixed by an assumed volume for each oxide, which the added thickness mostly repeats.", "note": "This is one small glass. Its step scatters from glass to glass by 0.6 to 1.2 V, depending on the layer, so only the mean of many is a prediction. A state's shares are as the DFT code divides it among the atoms, and another division would give other shares.", "zero_of_the_shifts": "The blank only adds HfO₂ to HfO₂, which should shift nothing, yet its vacuum step lies 0.26 ± 0.05 V from that of the stack with no layer, for an unknown cause. So the zero of these shifts is unsure by about that much, and those from the blank were mostly more negative than the measured ones. This layer's mean shift is negative from the blank and positive from the stack with no layer, so the calculation doesn't show which way it moves a threshold.", "threshold_shift_of_all_cells_V": {"mean": -0.183, "standard_error": 0.07, "cells": 128, "mean_from_the_stack_with_no_layer": 0.082}, "r2SCAN": {"vacuum_step_hafnia_less_silica_eV": -1.361, "slab_gap_eV": 4.063, "highest_filled_state_shares": {"O": 0.94, "Si": 0.04, "Hf": 0.0, "Sc": 0.0, "Mg": 0.02}, "lowest_empty_state_shares": {"O": 0.39, "Si": 0.0, "Hf": 0.58, "Sc": 0.02, "Mg": 0.0}, "threshold_shift_V": -0.247, "largest_force_left_eV_per_angstrom": 0.086, "dopants": {"Mg": {"effective_coordination_number": 3.38, "oxygen_bond_angstrom": 1.96, "share_of_its_oxygens_on_Si": 0.71, "share_of_its_oxygens_on_Hf": 0.29}, "Sc": {"effective_coordination_number": 4.41, "oxygen_bond_angstrom": 2.06, "share_of_its_oxygens_on_Si": 0.6, "share_of_its_oxygens_on_Hf": 0.52}}, "Si_O_Si_bridges": 36, "oxygens_on_one_Si": 24, "O_O_bonds": 0}, "structure_from_the_learned_potentials": {"cell_angstrom": [10.5, 10.5, 29.0], "elements": "O O O Si O Si O Si O O O Si Si O Si O Si O O Si O O O Si Si O O O Si Si O Si O Si O Si O Si O Si O O Si O Si O O O O Si O O O O O O O O O O Si O Si O Si O O O O O Si O Hf Hf O Hf O O O O O O Hf O Hf Hf O Hf O Hf O O O O O Hf Hf Hf O O Hf O Hf O O O O Hf Hf O O O Hf O O O Hf O O Hf O O O Hf O O O O O O Hf O Hf O O O Hf O O Hf O O Hf O O Sc O Mg O O O O O Sc O O Mg Sc Sc O O Sc Sc", "tags": "1110100110100011111010010000001110010101011001001011010100111100100011102221121221221211112211121112121211212121221211222122212121112122121212211111111111111111111", "positions_angstrom": [[2.803, 5.505, 10.107], [3.856, 4.747, 12.285], [1.864, 9.664, 10.371], [3.048, 6.274, 8.708], [5.403, 5.734, 10.288], [3.704, 4.766, 6.243], [3.866, 1.414, 7.754], [1.704, 9.031, 11.848], [0.122, 5.999, 13.595], [5.513, 8.206, 5.628], [6.616, 2.318, 11.607], [8.765, 9.824, 6.561], [5.03, 0.634, 8.57], [2.208, 0.648, 5.805], [10.011, 7.416, 13.085], [6.119, 0.346, 15.928], [5.645, 7.101, 9.299], [3.454, 8.519, 14.794], [8.417, 1.521, 10.067], [8.962, 6.721, 6.752], [6.546, 4.739, 13.012], [8.94, 5.704, 8.032], [10.147, 10.12, 5.717], [9.963, 2.151, 15.444], [7.987, 1.631, 8.548], [7.657, 6.452, 5.782], [0.04, 3.918, 9.189], [5.44, 9.821, 7.679], [5.764, 9.775, 6.072], [8.961, 4.293, 8.829], [2.991, 8.054, 12.243], [3.686, 7.494, 13.583], [0.585, 1.359, 9.627], [3.611, 1.467, 6.153], [2.461, 5.691, 5.64], [4.098, 4.723, 10.724], [8.666, 0.412, 7.751], [0.631, 0.806, 18.586], [1.766, 6.825, 7.887], [0.651, 10.22, 9.377], [6.324, 6.992, 7.826], [7.977, 4.228, 10.163], [5.057, 1.916, 11.138], [6.371, 1.542, 8.621], [6.106, 6.777, 6.22], [2.789, 0.684, 15.389], [8.414, 3.063, 7.899], [5.112, 5.533, 5.817], [8.551, 7.256, 12.276], [1.471, 6.856, 6.278], [6.7, 7.821, 10.293], [9.803, 9.504, 9.771], [4.819, 0.511, 5.477], [0.439, 8.004, 11.843], [8.879, 8.308, 7.157], [4.77, 0.588, 10.17], [3.632, 4.993, 7.864], [3.628, 3.132, 5.831], [10.006, 8.597, 14.167], [1.444, 2.117, 17.905], [6.82, 9.622, 16.755], [5.199, 6.939, 13.341], [1.202, 9.896, 6.223], [1.726, 8.403, 5.744], [8.069, 2.785, 11.033], [1.096, 9.805, 7.827], [4.09, 7.516, 8.907], [7.354, 10.024, 5.744], [1.615, 2.882, 11.499], [4.51, 3.221, 10.289], [0.37, 2.76, 10.465], [10.402, 6.494, 6.01], [4.087, 9.503, 23.09], [9.344, 9.498, 23.102], [5.234, 0.75, 23.523], [3.065, 9.412, 19.329], [1.637, 7.801, 19.844], [0.308, 2.498, 21.705], [4.289, 5.974, 17.575], [5.56, 6.002, 21.704], [5.23, 4.253, 23.519], [10.487, 0.695, 15.938], [4.083, 6.0, 23.089], [8.09, 2.498, 21.519], [7.963, 9.548, 19.335], [1.425, 0.75, 21.987], [7.133, 0.822, 19.943], [3.1, 5.902, 19.442], [0.737, 2.654, 14.46], [8.296, 5.977, 19.34], [0.311, 9.5, 21.706], [8.085, 6.002, 21.518], [4.278, 4.201, 19.537], [1.544, 0.896, 19.955], [6.84, 5.926, 17.926], [1.42, 7.749, 21.983], [0.401, 4.42, 17.9], [3.094, 2.438, 19.361], [6.916, 7.695, 19.811], [2.794, 0.755, 23.462], [5.557, 7.572, 18.142], [10.487, 7.744, 23.517], [5.604, 4.235, 17.922], [5.23, 7.75, 23.52], [1.744, 6.196, 17.97], [4.204, 7.663, 19.704], [8.048, 0.75, 23.48], [4.867, 4.784, 14.006], [4.085, 2.5, 23.091], [3.957, 2.849, 17.455], [2.833, 5.996, 21.5], [9.729, 6.075, 17.821], [1.421, 4.248, 21.984], [2.839, 9.511, 21.502], [8.5, 2.105, 14.771], [5.565, 9.503, 21.71], [8.142, 2.523, 19.385], [9.569, 0.964, 18.954], [2.79, 4.251, 23.458], [9.342, 2.496, 23.101], [0.305, 5.997, 21.701], [9.6, 2.913, 11.605], [8.045, 7.751, 23.475], [6.675, 4.251, 22.001], [10.487, 4.247, 23.519], [3.248, 3.352, 14.337], [2.837, 2.498, 21.501], [8.35, 9.609, 17.261], [2.791, 7.752, 23.452], [1.621, 4.448, 16.166], [0.406, 7.778, 18.167], [5.708, 3.98, 15.732], [9.339, 5.996, 23.1], [1.107, 8.045, 16.268], [8.044, 4.249, 23.475], [8.094, 9.508, 21.519], [2.57, 2.524, 16.048], [10.491, 0.747, 23.522], [9.334, 7.981, 19.405], [6.679, 0.751, 22.004], [3.676, 8.69, 17.463], [5.564, 2.5, 21.711], [6.674, 7.751, 22.002], [9.435, 4.114, 19.369], [9.821, 3.184, 16.715], [2.366, 1.727, 12.971], [1.688, 4.224, 19.68], [4.234, 9.915, 15.877], [6.154, 9.575, 18.306], [7.001, 2.7, 17.701], [4.23, 1.588, 12.462], [6.918, 4.221, 19.817], [1.146, 9.816, 18.174], [6.859, 2.27, 15.743], [3.09, 6.124, 14.402], [1.59, 10.232, 12.97], [8.626, 8.369, 10.59], [6.719, 6.382, 12.046], [2.819, 7.078, 16.321], [6.122, 8.259, 16.231], [3.968, 0.668, 19.268], [1.416, 4.668, 14.159], [0.909, 9.699, 15.019]]}, "structure_after_r2SCAN": {"cell_angstrom": [10.5, 10.5, 29.0], "elements": "O O O Si O Si O Si O O O Si Si O Si O Si O O Si O O O Si Si O O O Si Si O Si O Si O Si O Si O Si O O Si O Si O O O O Si O O O O O O O O O O Si O Si O Si O O O O O Si O Hf Hf O Hf O O O O O O Hf O Hf Hf O Hf O Hf O O O O O Hf Hf Hf O O Hf O Hf O O O O Hf Hf O O O Hf O O O Hf O O Hf O O O Hf O O O O O O Hf O Hf O O O Hf O O Hf O O Hf O O Sc O Mg O O O O O Sc O O Mg Sc Sc O O Sc Sc", "tags": "1110100110100011111010010000001110010101011001001011010100111100100011102221121221221211112211121112121211212121221211222122212121112122121212211111111111111111111", "positions_angstrom": [[2.813, 5.52, 10.104], [3.867, 4.937, 12.27], [1.93, 9.829, 10.32], [3.048, 6.274, 8.708], [5.446, 5.788, 10.284], [3.704, 4.766, 6.243], [3.866, 1.414, 7.754], [1.813, 9.293, 11.83], [0.035, 6.387, 13.741], [5.513, 8.206, 5.628], [6.655, 2.362, 11.632], [8.765, 9.824, 6.561], [5.03, 0.634, 8.57], [2.208, 0.648, 5.805], [9.997, 7.768, 13.074], [6.084, 0.926, 15.802], [5.639, 7.136, 9.283], [3.638, 8.935, 14.688], [8.406, 1.514, 10.07], [8.962, 6.721, 6.752], [6.541, 4.942, 13.019], [8.94, 5.704, 8.032], [10.147, 10.12, 5.717], [9.92, 2.709, 15.338], [7.987, 1.631, 8.548], [7.657, 6.452, 5.782], [0.04, 3.918, 9.189], [5.44, 9.821, 7.679], [5.764, 9.775, 6.072], [8.961, 4.293, 8.829], [3.189, 8.436, 12.146], [3.831, 7.887, 13.503], [0.576, 1.419, 9.562], [3.611, 1.467, 6.153], [2.461, 5.691, 5.64], [4.136, 4.793, 10.728], [8.666, 0.412, 7.751], [0.556, 1.385, 18.48], [1.766, 6.825, 7.887], [0.677, 10.288, 9.354], [6.324, 6.992, 7.826], [7.998, 4.231, 10.171], [5.095, 1.975, 11.156], [6.371, 1.542, 8.621], [6.106, 6.777, 6.22], [2.71, 1.169, 15.215], [8.414, 3.063, 7.899], [5.112, 5.533, 5.817], [8.609, 7.507, 12.175], [1.471, 6.856, 6.278], [6.655, 7.935, 10.25], [9.863, 9.549, 9.802], [4.819, 0.511, 5.477], [0.631, 8.197, 11.962], [8.879, 8.308, 7.157], [4.788, 0.645, 10.187], [3.632, 4.993, 7.864], [3.628, 3.132, 5.831], [9.84, 9.04, 14.045], [1.362, 2.691, 17.809], [6.79, 10.205, 16.629], [5.3, 7.222, 13.258], [1.202, 9.896, 6.223], [1.726, 8.403, 5.744], [8.107, 2.791, 11.036], [1.096, 9.805, 7.827], [4.09, 7.516, 8.907], [7.354, 10.024, 5.744], [1.67, 2.954, 11.432], [4.556, 3.289, 10.324], [0.407, 2.793, 10.439], [10.402, 6.494, 6.01], [4.024, 10.111, 22.97], [9.281, 10.106, 22.982], [5.171, 1.358, 23.404], [3.002, 10.0, 19.206], [1.569, 8.383, 19.711], [0.245, 3.106, 21.585], [4.23, 6.566, 17.474], [5.497, 6.61, 21.585], [5.167, 4.861, 23.399], [10.421, 1.252, 15.853], [4.02, 6.608, 22.969], [8.027, 3.107, 21.399], [7.91, 10.164, 19.214], [1.362, 1.358, 21.867], [7.071, 1.425, 19.83], [3.025, 6.506, 19.315], [0.726, 3.164, 14.389], [8.243, 6.589, 19.212], [0.248, 10.108, 21.587], [8.022, 6.61, 21.398], [4.199, 4.802, 19.439], [1.463, 1.497, 19.845], [6.778, 6.512, 17.826], [1.357, 8.357, 21.863], [0.338, 5.021, 17.76], [3.023, 3.032, 19.26], [6.857, 8.305, 19.691], [2.731, 1.363, 23.342], [5.507, 8.169, 18.026], [10.424, 8.353, 23.397], [5.548, 4.808, 17.844], [5.167, 8.359, 23.4], [1.681, 6.799, 17.817], [4.141, 8.267, 19.584], [7.985, 1.359, 23.36], [4.853, 5.174, 13.976], [4.022, 3.108, 22.972], [3.901, 3.388, 17.373], [2.77, 6.605, 21.38], [9.666, 6.676, 17.685], [1.358, 4.856, 21.865], [2.776, 10.119, 21.382], [8.469, 2.659, 14.646], [5.502, 10.111, 21.59], [8.087, 3.122, 19.279], [9.495, 1.542, 18.846], [2.728, 4.86, 23.338], [9.279, 3.104, 22.982], [0.242, 6.605, 21.582], [9.642, 2.903, 11.588], [7.982, 8.359, 23.355], [6.612, 4.859, 21.881], [10.424, 4.855, 23.399], [3.284, 3.752, 14.332], [2.775, 3.106, 21.381], [8.319, 10.196, 17.135], [2.728, 8.36, 23.332], [1.636, 4.942, 16.093], [0.342, 8.37, 18.023], [5.686, 4.534, 15.724], [9.276, 6.604, 22.981], [1.09, 8.64, 16.116], [7.981, 4.858, 23.355], [8.031, 10.116, 21.399], [2.506, 2.992, 15.995], [10.428, 1.356, 23.402], [9.278, 8.576, 19.274], [6.617, 1.36, 21.884], [3.624, 9.284, 17.336], [5.501, 3.109, 21.591], [6.612, 8.36, 21.882], [9.368, 4.723, 19.229], [9.765, 3.761, 16.591], [2.445, 1.994, 13.022], [1.616, 4.834, 19.544], [4.213, 10.454, 15.708], [6.113, 10.182, 18.177], [6.949, 3.264, 17.612], [4.284, 1.699, 12.503], [6.852, 4.812, 19.707], [1.083, 10.402, 18.068], [6.84, 2.842, 15.652], [3.118, 6.572, 14.303], [1.617, 10.517, 12.919], [8.494, 8.591, 10.5], [6.807, 6.537, 12.002], [2.808, 7.646, 16.196], [6.103, 8.832, 16.125], [3.891, 1.26, 19.189], [1.448, 5.121, 14.096], [0.714, 10.196, 14.871]]}, "run_times": ["melt and quench of 2 cells with the learned potential PET-MAD, 64 runs (163 atoms): 2,967 to 6,470 s each on 4 vCPUs (AMD EPYC, Intel Xeon).", "r²SCAN relaxation, 128 runs (163 atoms): 99 to 826 s each on 16 vCPUs (AMD EPYC, Intel Xeon).", "HSE06 single point, 4 runs (163 atoms): 669 to 952 s each on 16 vCPUs (Intel Xeon)."]}